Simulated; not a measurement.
{"formula": "TaOF3", "space_group": "Cmcm", "property": "one free layer's structure and bands, and the energy to peel it off the crystal", "method": {"name": "r²SCAN+rVV10, with HSE06 for the gap that is marked so", "program": "dft", "known_error": "In our tests its exfoliation energies lay within the wide scatter of measurements for three crystals and 35% under the one measurement for a fourth, the gaps of 11 monolayers were on average a fifth narrower than tunnelling spectra give on a substrate (which itself narrows them), and the ionisation energies of three dichalcogenides were within 0.15 eV of the usual values on a substrate, so that with the narrow gaps their affinities came out 0.4 to 0.6 eV too large, while wide-gap BN's ionisation energy was 1.5 eV too small. Those tests were all without HSE06."}, "notes": ["The layer's other figures leave out spin–orbit coupling.", "The shortest contact between the crystal's layers is F–F.", "The layer was relaxed with about 14 Å of vacuum between its images, keeping its symmetry, and wasn't tested for distortions or unstable vibrations. Its cell is converged to about 0.3% by its stress, with any steps made between relaxations in fixed cells.", "The space group and the ground state are the bulk crystal's, as are the sizes of the errors in the later notes, though their warnings about the method hold for the layer too.", "The remaining notes are on the crystal's structure and ground state.", "In a wide-gap oxide of Ti, V, Nb, Ta, Mo or W, the gap in r²SCAN+rVV10 is typically 0 to 15% below the measured edge of absorption, by our tests."], "caution": "Some of these results are doubtful; see the notes after them.", "structure": {"free_layer": {"layer_group_in_its_standard_setting": "pmam", "cell": {"a": 5.576, "b": 5.61, "gamma": 90.0}, "columns": ["element", "x", "y", "height_Å"], "atoms": [["Ta", 0.2745, 0.75, 0.0], ["Ta", 0.7255, 0.25, 0.0], ["O", 0.5, 0.0, 0.0], ["O", 0.5, 0.5, 0.0], ["F", 0.2094, 0.75, -1.827], ["F", 0.7906, 0.25, -1.827], ["F", 0.0, 0.0, 0.0], ["F", 0.0, 0.5, 0.0], ["F", 0.2094, 0.75, 1.827], ["F", 0.7906, 0.25, 1.827]], "relaxed_in": "r²SCAN+rVV10"}, "bulk_crystal": {"cell": {"a": 8.191, "b": 5.57, "c": 5.6}, "sites": [["Ta", "4c", 0, 0.2239, 0.25], ["O", "4a", 0, 0, 0], ["F", "4b", 0, 0.5, 0], ["F", "8g", 0.2245, 0.2899, 0.25]], "relaxed_in": "r²SCAN+rVV10", "starting_structure": "a calculated one from the Open Quantum Materials Database"}}, "values": {"exfoliation_energy_meV_per_Å2": 28.0, "exfoliation_energy_meV_per_atom": 87, "layer_band_gap_eV": 3.9, "layer_gap_is_direct": true, "layer_valence_top_at": "Γ", "layer_conduction_bottom_at": "Γ", "layer_band_gap_hse06_eV": 4.97, "layer_band_gap_with_spin_orbit_eV": 3.87, "layer_ionisation_energy_eV": 10.19, "layer_electron_affinity_eV": 6.29, "layer_magnetic_order": "none", "layer_thickness_between_outermost_nuclei_Å": 3.65, "layer_strain_when_freed_percent": {"least": 0.1, "greatest": 0.2}, "layer_spacing_in_the_crystal_Å": 4.1, "shortest_contact_between_layers_Å": 2.82}, "ground_state": {"method": "r²SCAN+rVV10", "program": "dft", "energy_above_hull_meV_per_atom": 0, "magnetic_order": "none"}, "notes_on_the_results": {"notes": ["Where the edges lie is less sure than the gap, since other valleys may come close.", "In HSE06, by the DFT code, at the same positions and without spin–orbit coupling, the layer's gap is 4.97 eV, direct or nearly so. The crystal's gap in HSE06 is 4.85 eV.", "In the DFT code's r²SCAN+rVV10, the layer's gap is 3.87 eV with spin–orbit coupling and 3.90 eV without."]}, "run_times": {"this_property": ["r²SCAN+rVV10 single point, 8 runs (10 atoms): from 8 s (112 k-points) to 17 s (16 k-points, cell with vacuum) on 4 vCPUs (AMD EPYC), summing to 93 s.", "r²SCAN+rVV10 relaxation in a fixed cell, 4 runs (10 atoms, 16 k-points, cell with vacuum): from 11 s to 21 s (both of those: 5 steps) on 4 vCPUs (AMD EPYC), summing to 64 s.", "r²SCAN+rVV10 single point with band energies, 2 runs (10 atoms, 16 k-points, bands at 30 k-points, cell with vacuum): 6 to 9 s each on 16 vCPUs (AMD EPYC).", "r²SCAN+rVV10 single point with band energies, 2 runs (10 atoms, 16 k-points, bands at 8 k-points, cell with vacuum): 10 to 13 s each on 4 vCPUs (AMD EPYC).", "HSE06 single point with band energies (10 atoms, 12 k-points, bands at 1 k-point, cell with vacuum): 14 s on 16 vCPUs (AMD EPYC).", "HSE06 single point (10 atoms, 48 k-points): 7 s on 16 vCPUs (AMD EPYC).", "r²SCAN+rVV10+SOC single point with band energies (10 atoms, 12 k-points, bands at 11 k-points, cell with vacuum): 13 s on 16 vCPUs (AMD EPYC).", "Together these used 25 vCPU-minutes."]}}